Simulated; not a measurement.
{"formula": "Ba3SbAs", "space_group": "P2_1/c", "property": "band gap under pressure", "method": {"name": "r²SCAN+rVV10, from cells of slightly less and more volume with the shape and atoms relaxed, at 0 K", "program": "dft", "known_error": "In our tests of r²SCAN on nine mostly stiff crystals without moments, the gap's dE/d ln V was on average 1.0 eV from the measured one and its dE/dP 7 meV per GPa, though a soft crystal's error per GPa can be many times that."}, "notes": ["The slopes leave out spin–orbit coupling, which can change them.", "The remaining notes are on the crystal's structure and ground state.", "Without spin–orbit coupling, a narrow gap in r²SCAN+rVV10 of a compound of Sb, Te, Hg or Tl can be too wide as well as too narrow."], "caution": "Some of these results are doubtful; see the notes after them.", "structure": {"cell": {"a": 9.745, "b": 9.064, "c": 9.367, "beta": 99.86}, "sites": [["Ba", "4e", 0.0514, 0.0044, 0.2218], ["Ba", "4e", 0.2666, 0.1125, 0.5823], ["Ba", "4e", 0.3735, 0.7071, 0.4804], ["Sb", "4e", 0.4091, 0.0651, 0.2639], ["As", "4e", 0.0625, 0.7168, 0.0168]], "relaxed_in": "r²SCAN+rVV10", "starting_structure": "a calculated one from the Alexandria database"}, "values": {"gap_slope_with_pressure_meV_per_GPa": -59.2, "gap_slope_with_log_volume_eV": 1.53, "least_direct_gap_slope_with_log_volume_eV": -0.71, "hydrostatic_bulk_modulus_GPa": 25.8}, "ground_state": {"method": "r²SCAN+rVV10", "program": "dft", "energy_above_hull_meV_per_atom": 28, "band_gap_eV": 0.86, "band_gap_with_spin_orbit_eV": 0.81, "magnetic_order": "none"}, "notes_on_the_results": {"notes": ["With 2% less and more volume (steps of 0.02 in ln V), and the shape and atoms relaxed, the pressure changes by +0.51 and −0.52 GPa, which is a bulk modulus of 25.8 GPa. Each 1% of volume changes a by 0.21%, b by 0.19% and c by 0.50%, and the angles too.", "The r²SCAN+rVV10 gap changes by −29 meV when squeezed and by +32 meV when stretched, so dE/d ln V is 1.53 eV and dE/dP is −59.2 meV per GPa.", "The least direct gap changes by +13 meV when squeezed and by −15 meV when stretched, so its dE/d ln V is −0.71 eV and its dE/dP is 27.5 meV per GPa.", "A slope of under 1 eV in the volume is within the method's error, so even its sign is unsure."]}, "run_times": {"this_property": ["r²SCAN+rVV10 relaxation in a fixed cell, 9 runs (20 atoms, 54 k-points): from 15 s (1 step) to 59 s (4 steps) on 16 vCPUs, summing to 4.9 min.", "r²SCAN+rVV10 single point with band energies, 3 runs (20 atoms, 36 k-points): from 19 s (bands at 25 k-points) to 26 s (bands at 37 k-points) on 16 vCPUs, summing to 68 s.", "Together these used 97 vCPU-minutes."]}}